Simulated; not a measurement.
{"material": "amorphous SiO₂/largely crystalline HfO₂ with an oxide layer of 75% Zr and 25% Mg", "family": "dipole layers between amorphous silica and largely crystalline hafnia", "design": {"dopant": "Mg", "codopant": "Zr", "share": 75}, "added_cations_1e14_per_cm2": {"Mg": 1.81, "Zr": 5.44}, "method": "Learned potentials made this structure. NEP89 quenched the two films, and PET-MAD relaxed them, and then, with every mass set to 25 u, melted the middle of the stack at 5000 K, held it at 3200 K for 4.5 ps, cooled it to 1400 K in 9 ps and then to 100 K, and relaxed it. r²SCAN at 500 eV (PAW, Γ point, dipole correction) then relaxed it for up to 12 steps, towards 0.12 eV/Å. Atoms tagged 0 stayed where the potentials put them, and those tagged 2 moved as one body. The undoped stacks' and crystalline oxides' values were calculated beforehand in the DFT code, with the same PAW files. A threshold shift is the vacuum step of a blank, which is the same stack with a layer of HfO₂, less this stack's.", "check_against_measurements": "This method missed its check: for six elements, differences between mean shifts were 0.32 V off, where 0.25 was allowed and predicting no change gives 0.44. That supports a large change's direction, and not its size. The other quantities are unchecked. No measured shift was compared for Zr.", "limits": "There is no silicon channel, gate metal or fixed charge, and the layer was put at the interface by hand. The potentials have no explicit long-range electrostatics. PET-MAD's energies favour large dipoles more than r²SCAN's do, so it probably exaggerates differences between layers. The slab's free faces can set its gap. The melt's height is fixed by an assumed volume for each oxide, which the added thickness mostly repeats.", "note": "This is one small glass. Its step scatters from glass to glass by 0.6 to 1.2 V, depending on the layer, so only the mean of many is a prediction. A state's shares are as the DFT code divides it among the atoms, and another division would give other shares.", "zero_of_the_shifts": "The blank only adds HfO₂ to HfO₂, which should shift nothing, yet its vacuum step lies 0.26 ± 0.05 V from that of the stack with no layer, for an unknown cause. So the zero of these shifts is unsure by about that much, and those from the blank were mostly more negative than the measured ones. This layer's mean shift is negative from the blank and positive from the stack with no layer, so the calculation doesn't show which way it moves a threshold.", "threshold_shift_of_all_cells_V": {"mean": -0.092, "standard_error": 0.061, "cells": 128, "mean_from_the_stack_with_no_layer": 0.173}, "r2SCAN": {"vacuum_step_hafnia_less_silica_eV": -0.9, "slab_gap_eV": 4.436, "highest_filled_state_shares": {"O": 0.94, "Si": 0.0, "Hf": 0.02, "Zr": 0.03, "Mg": 0.01}, "lowest_empty_state_shares": {"O": 0.39, "Si": 0.0, "Hf": 0.6, "Zr": 0.01, "Mg": 0.0}, "threshold_shift_V": 0.353, "largest_force_left_eV_per_angstrom": 0.059, "dopants": {"Mg": {"effective_coordination_number": 4.46, "oxygen_bond_angstrom": 2.039, "share_of_its_oxygens_on_Si": 0.38, "share_of_its_oxygens_on_Hf": 0.75}, "Zr": {"effective_coordination_number": 4.6, "oxygen_bond_angstrom": 2.034, "share_of_its_oxygens_on_Si": 0.38, "share_of_its_oxygens_on_Hf": 0.58}}, "Si_O_Si_bridges": 40, "oxygens_on_one_Si": 16, "O_O_bonds": 0}, "structure_from_the_learned_potentials": {"cell_angstrom": [10.5, 10.5, 29.0], "elements": "O O Si Si O O O O O Si O O O Si Si Si O O Si O Si O O Si O Si O Si O O O O O O O Si Si O Si O Si Si Si O O O Si Si O Si O O O O Si O O Si O O O O O O Si O O O O O Si O Hf O O O O Hf Hf Hf O O O O O Hf O Hf O Hf O O O O Hf Hf O O Hf O O O Hf Hf Hf O O O O Hf O O Hf O O Hf Hf O O O O O O O O Hf O Hf O O O O Hf O O O Hf Hf O Hf O O Hf O O Zr O O O O O Zr O Zr Zr O O Mg Zr O O Mg Zr O O O", "tags": "0101110001010011111010110011101101100000001000010100000110111011010100112212122211112121211122221212111212221122211211221221111211121221222112121111111111111111111111", "positions_angstrom": [[4.548, 9.423, 6.383], [9.836, 3.489, 9.442], [1.286, 8.733, 8.992], [0.303, 2.262, 9.916], [2.283, 9.316, 13.149], [4.152, 0.079, 10.463], [8.358, 1.677, 8.553], [8.595, 7.397, 7.846], [8.01, 4.345, 7.658], [4.604, 5.865, 10.268], [7.079, 8.586, 5.893], [10.04, 1.057, 10.656], [4.397, 6.359, 8.77], [4.321, 5.8, 7.273], [5.298, 7.3, 12.668], [1.121, 8.886, 12.128], [9.168, 8.982, 9.973], [7.984, 7.949, 15.835], [8.241, 6.41, 15.418], [0.946, 1.65, 8.535], [9.325, 7.472, 9.329], [2.76, 8.645, 8.304], [6.002, 1.49, 9.822], [2.764, 3.704, 11.314], [8.089, 6.135, 5.667], [7.242, 4.876, 6.314], [5.35, 8.901, 12.872], [4.318, 1.541, 9.83], [1.01, 5.544, 17.853], [6.336, 0.711, 5.411], [4.458, 7.104, 11.278], [1.234, 5.819, 14.738], [6.229, 2.314, 7.45], [6.815, 6.773, 12.377], [3.272, 4.937, 10.45], [0.662, 1.818, 6.924], [0.393, 9.435, 6.317], [3.767, 2.085, 8.385], [6.037, 2.273, 5.853], [2.039, 2.406, 6.348], [8.977, 3.139, 8.122], [6.831, 1.205, 8.451], [9.28, 10.173, 11.093], [0.237, 0.528, 6.018], [6.647, 10.227, 7.83], [4.456, 2.57, 5.712], [3.451, 2.866, 6.967], [6.048, 9.96, 16.712], [1.895, 8.942, 5.875], [0.266, 6.926, 14.057], [9.952, 2.892, 6.839], [6.951, 3.549, 5.341], [3.434, 4.455, 7.25], [9.718, 8.455, 5.724], [8.378, 7.651, 6.259], [3.918, 2.542, 11.09], [1.387, 3.003, 10.874], [3.227, 8.516, 6.73], [7.804, 3.149, 15.39], [0.12, 8.236, 14.991], [0.731, 7.317, 12.554], [3.613, 6.975, 6.403], [4.694, 3.8, 15.078], [6.078, 5.193, 10.476], [6.135, 9.835, 6.332], [8.525, 6.434, 10.299], [0.512, 7.299, 9.168], [7.76, 10.466, 11.511], [0.296, 9.447, 7.93], [5.799, 5.492, 6.707], [7.459, 5.653, 11.328], [1.501, 9.185, 10.552], [1.474, 0.194, 22.129], [5.309, 8.948, 21.65], [6.26, 7.223, 19.86], [0.106, 0.198, 23.602], [9.043, 6.905, 19.595], [9.311, 1.944, 23.229], [1.474, 7.194, 22.128], [9.311, 8.942, 23.232], [10.186, 2.969, 17.272], [6.404, 3.662, 20.103], [8.818, 8.877, 18.192], [10.494, 3.15, 14.617], [5.354, 7.197, 23.608], [6.297, 4.093, 16.288], [8.166, 0.194, 23.658], [5.27, 5.258, 19.538], [2.586, 1.944, 21.846], [10.36, 5.362, 19.595], [9.294, 3.764, 19.67], [2.714, 1.362, 14.369], [0.107, 7.197, 23.603], [8.166, 3.694, 23.656], [4.059, 8.942, 23.233], [6.723, 7.194, 22.134], [4.445, 6.582, 13.845], [0.059, 5.45, 21.645], [8.484, 1.828, 16.898], [7.834, 1.944, 21.846], [2.835, 7.663, 15.889], [10.01, 0.641, 15.926], [3.221, 5.55, 15.013], [1.474, 3.694, 22.128], [2.451, 7.111, 17.901], [8.166, 7.193, 23.659], [5.355, 0.196, 23.607], [7.835, 5.445, 21.845], [9.058, 1.042, 18.67], [10.47, 2.174, 19.353], [7.837, 8.943, 21.846], [5.355, 3.696, 23.608], [4.058, 5.443, 23.234], [6.398, 5.491, 17.855], [8.935, 5.88, 16.826], [4.059, 1.943, 23.235], [5.596, 1.883, 19.363], [1.396, 3.839, 19.928], [0.06, 8.948, 21.646], [5.308, 5.449, 21.651], [0.875, 8.764, 17.82], [0.106, 3.695, 23.601], [2.914, 3.695, 23.656], [3.382, 5.824, 19.276], [1.829, 1.97, 18.15], [7.625, 7.165, 18.14], [3.938, 0.468, 19.811], [6.724, 0.193, 22.135], [6.595, 0.184, 20.045], [1.155, 7.232, 19.949], [4.347, 3.417, 18.696], [2.914, 0.194, 23.657], [10.318, 8.718, 19.553], [0.059, 1.949, 21.644], [2.588, 8.944, 21.842], [0.961, 0.069, 19.884], [9.31, 5.444, 23.23], [6.722, 3.694, 22.134], [5.308, 1.949, 21.65], [2.549, 4.017, 18.146], [9.309, 6.11, 14.196], [2.913, 7.194, 23.656], [5.255, 9.262, 19.503], [2.586, 5.444, 21.844], [2.267, 0.006, 16.419], [3.136, 9.442, 14.983], [6.178, 8.613, 17.706], [6.89, 5.627, 15.132], [7.532, 0.022, 16.338], [3.488, 8.654, 18.68], [2.14, 3.722, 16.135], [1.14, 1.978, 15.713], [6.719, 2.565, 17.662], [9.57, 9.259, 16.344], [4.088, 2.486, 13.663], [5.542, 1.34, 13.051], [5.048, 9.738, 15.479], [0.134, 4.655, 16.168], [5.799, 10.443, 11.751], [2.922, 4.009, 12.905], [3.619, 5.57, 16.934], [8.824, 3.806, 13.746], [2.476, 0.022, 18.469], [5.23, 0.36, 17.812], [8.122, 4.449, 12.102], [10.192, 9.66, 12.34]]}, "structure_after_r2SCAN": {"cell_angstrom": [10.5, 10.5, 29.0], "elements": "O O Si Si O O O O O Si O O O Si Si Si O O Si O Si O O Si O Si O Si O O O O O O O Si Si O Si O Si Si Si O O O Si Si O Si O O O O Si O O Si O O O O O O Si O O O O O Si O Hf O O O O Hf Hf Hf O O O O O Hf O Hf O Hf O O O O Hf Hf O O Hf O O O Hf Hf Hf O O O O Hf O O Hf O O Hf Hf O O O O O O O O Hf O Hf O O O O Hf O O O Hf Hf O Hf O O Hf O O Zr O O O O O Zr O Zr Zr O O Mg Zr O O Mg Zr O O O", "tags": "0101110001010011111010110011101101100000001000010100000110111011010100112212122211112121211122221212111212221122211211221221111211121221222112121111111111111111111111", "positions_angstrom": [[4.548, 9.423, 6.383], [9.844, 3.489, 9.435], [1.286, 8.733, 8.992], [0.297, 2.254, 9.913], [2.345, 9.376, 13.024], [4.148, 0.061, 10.407], [8.358, 1.677, 8.553], [8.595, 7.397, 7.846], [8.01, 4.345, 7.658], [4.593, 5.815, 10.242], [7.079, 8.586, 5.893], [10.015, 1.057, 10.636], [4.397, 6.359, 8.77], [4.321, 5.8, 7.273], [5.345, 7.253, 12.591], [1.153, 8.938, 12.06], [9.179, 8.954, 9.968], [8.076, 7.958, 15.67], [8.332, 6.432, 15.201], [0.946, 1.65, 8.535], [9.337, 7.456, 9.317], [2.76, 8.645, 8.304], [6.002, 1.498, 9.815], [2.752, 3.696, 11.297], [8.089, 6.135, 5.667], [7.242, 4.876, 6.314], [5.343, 8.85, 12.819], [4.321, 1.533, 9.817], [1.122, 5.619, 17.628], [6.336, 0.711, 5.411], [4.453, 7.057, 11.238], [1.288, 5.846, 14.563], [6.229, 2.314, 7.45], [6.861, 6.772, 12.249], [3.26, 4.882, 10.374], [0.662, 1.818, 6.924], [0.393, 9.435, 6.317], [3.767, 2.085, 8.385], [6.037, 2.273, 5.853], [2.039, 2.406, 6.348], [8.977, 3.139, 8.122], [6.831, 1.205, 8.451], [9.288, 10.156, 11.07], [0.237, 0.528, 6.018], [6.647, 10.227, 7.83], [4.456, 2.57, 5.712], [3.451, 2.866, 6.967], [6.191, 10.034, 16.492], [1.895, 8.942, 5.875], [0.334, 6.947, 13.878], [9.952, 2.892, 6.839], [6.951, 3.549, 5.341], [3.434, 4.455, 7.25], [9.718, 8.455, 5.724], [8.378, 7.651, 6.259], [3.915, 2.523, 11.089], [1.382, 2.969, 10.887], [3.227, 8.516, 6.73], [7.919, 3.171, 15.19], [0.192, 8.26, 14.799], [0.814, 7.348, 12.382], [3.613, 6.975, 6.403], [4.808, 3.787, 14.959], [6.059, 5.13, 10.431], [6.135, 9.835, 6.332], [8.538, 6.381, 10.23], [0.512, 7.299, 9.168], [7.76, 10.424, 11.455], [0.296, 9.447, 7.93], [5.799, 5.492, 6.707], [7.464, 5.608, 11.235], [1.491, 9.28, 10.495], [1.607, 0.297, 21.887], [5.442, 9.051, 21.408], [6.391, 7.31, 19.624], [0.239, 0.301, 23.36], [9.175, 6.985, 19.347], [9.444, 2.046, 22.987], [1.606, 7.297, 21.886], [9.444, 9.045, 22.99], [10.321, 3.016, 17.042], [6.521, 3.767, 19.867], [8.935, 8.947, 17.959], [10.614, 3.186, 14.389], [5.487, 7.3, 23.366], [6.427, 4.139, 16.112], [8.299, 0.296, 23.415], [5.392, 5.357, 19.305], [2.719, 2.047, 21.603], [10.477, 5.441, 19.364], [9.433, 3.833, 19.431], [2.824, 1.422, 14.143], [0.24, 7.3, 23.36], [8.299, 3.797, 23.414], [4.192, 9.046, 22.991], [6.856, 7.297, 21.892], [4.558, 6.492, 13.758], [0.192, 5.553, 21.403], [8.633, 1.878, 16.675], [7.967, 2.047, 21.604], [2.903, 7.729, 15.698], [10.151, 0.695, 15.68], [3.262, 5.495, 14.852], [1.607, 3.797, 21.886], [2.554, 7.196, 17.712], [8.298, 7.296, 23.417], [5.488, 0.299, 23.364], [7.968, 5.548, 21.603], [9.248, 1.063, 18.431], [10.613, 2.244, 19.126], [7.97, 9.046, 21.604], [5.488, 3.799, 23.366], [4.191, 5.546, 22.992], [6.514, 5.578, 17.624], [9.044, 5.871, 16.584], [4.192, 2.046, 22.993], [5.734, 1.981, 19.128], [1.527, 3.928, 19.697], [0.192, 9.051, 21.403], [5.441, 5.552, 21.409], [0.992, 8.879, 17.594], [0.239, 3.798, 23.358], [3.046, 3.798, 23.414], [3.494, 5.888, 19.072], [1.968, 2.05, 17.937], [7.744, 7.236, 17.908], [4.083, 0.56, 19.566], [6.856, 0.296, 21.892], [6.734, 0.286, 19.806], [1.284, 7.339, 19.7], [4.513, 3.513, 18.399], [3.047, 0.297, 23.415], [10.436, 8.824, 19.311], [0.192, 2.052, 21.401], [2.72, 9.047, 21.6], [1.112, 0.156, 19.673], [9.443, 5.547, 22.988], [6.855, 3.797, 21.892], [5.44, 2.052, 21.408], [2.685, 4.096, 17.933], [9.371, 6.16, 13.95], [3.046, 7.297, 23.413], [5.386, 9.363, 19.274], [2.719, 5.547, 21.602], [2.428, 0.092, 16.206], [3.273, 9.47, 14.813], [6.318, 8.707, 17.494], [6.991, 5.637, 14.91], [7.681, 0.073, 16.099], [3.628, 8.741, 18.446], [2.252, 3.784, 15.92], [1.259, 2.029, 15.478], [6.912, 2.632, 17.482], [9.666, 9.331, 16.12], [4.239, 2.51, 13.51], [5.651, 1.294, 12.948], [5.19, 9.793, 15.273], [0.224, 4.701, 15.981], [5.807, 10.374, 11.678], [2.974, 4.054, 12.861], [3.706, 5.642, 16.744], [8.924, 3.788, 13.57], [2.604, 0.106, 18.245], [5.386, 0.467, 17.568], [8.106, 4.378, 11.974], [10.213, 9.679, 12.32]]}, "run_times": ["melt and quench of 2 cells with the learned potential PET-MAD, 64 runs (166 atoms): 2,265 to 5,915 s each on 4 vCPUs (AMD EPYC, Intel Xeon).", "r²SCAN relaxation, 128 runs (166 atoms): 116 to 1,186 s each on 16 vCPUs (AMD EPYC, Intel Xeon).", "HSE06 single point, 4 runs (166 atoms): 663 to 795 s each on 16 vCPUs (AMD EPYC, Intel Xeon)."]}